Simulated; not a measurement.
{"formula": "SrTmNpO6", "space_group": "P-31c", "property": "relaxed structure and formation energy", "method": {"name": "r²SCAN", "program": "Our DFT code, and our DFT code for spin–orbit coupling", "known_error": "On compounds of Pa to Cm in our tests, with or without rVV10, it missed over 50 measured formation enthalpies by 0.07 to 0.08 eV per atom and 147 volumes by 2.2% on average."}, "notes": ["A learned potential took the relaxation's first steps, and DFT finished it. No distortion of lower symmetry was looked for, except any that an order of spins or orbitals brings, so the crystal may be unstable against one.", "The values with spin–orbit coupling rest on a further run, with no atom moved. All the others leave it out. With Pa to Cm we haven't tested the coupling's effect on the formation energy against measurement, and it can differ much between functionals and between programs.", "The hull is built from a list of measured and predicted phases of these elements, in the same method. Most of those were relaxed by a learned potential and then loosely by DFT, which in a few left the potential's cell as it was.", "Our list of phases has no other structure of this formula, so none was compared.", "Tm is calculated as trivalent, with its 4f electrons held in the core, so their moment and levels are left out. Its PAW file is pslibrary's, regenerated with an added f projector that was set by agreement with VASP.", "Neptunium has no stable isotope, so this crystal is radioactive.", "Where empty 5f levels set the gap, that in r²SCAN can be far narrower than a hybrid functional's, and we haven't tested it against measurement.", "With spin–orbit coupling a gap in r²SCAN is usually too narrow, so it needn't be nearer the real one than the gap without."], "structure": {"cell": {"a": 5.733, "c": 10.077}, "sites": [["Sr", "2b", 0, 0, 0], ["Tm", "2c", "1/3", "2/3", 0.25], ["Np", "2d", "2/3", "1/3", 0.25], ["O", "12i", 0.0255, 0.3812, 0.6434]], "relaxed_in": "r²SCAN", "before_relaxation": {"source": "a calculated one from the Alexandria database", "space_group": "P-31c", "cell": {"a": 5.772, "c": 10.248}, "sites": [["Sr", "2b", 0, 0, 0], ["Tm", "2c", "1/3", "2/3", 0.25], ["Np", "2d", "2/3", "1/3", 0.25], ["O", "12i", 0.0257, 0.3811, 0.6441]]}}, "values": {"formation_energy_eV_per_atom": -3.214, "energy_above_hull_meV_per_atom": 93, "band_gap_eV": 1.51, "gap_is_direct": false, "least_direct_gap_eV": 1.53, "density_g_per_cm3": 6.83, "volume_Å3_per_atom": 15.93, "magnetic_order_without_4f_moments": "none", "formation_energy_with_spin_orbit_eV_per_atom": -3.261, "band_gap_with_spin_orbit_eV": 1.2, "least_direct_gap_with_spin_orbit_eV": 1.23, "dimensions_of_bonding": 3, "is_polar": false, "nearest_neighbours_Å": {"Np–O": 2.01, "Tm–O": 2.21, "Sr–O": 2.56}, "neighbours": {"Sr": "6 O at 2.56 Å [SrO₆ octahedron]", "Tm": "6 O at 2.21 Å [TmO₆ octahedron, angles 73 to 98°]", "Np": "6 O at 2.01 Å [NpO₆ octahedron, angles 81 to 94°]", "O": "1 Np at 2.01 Å, 1 Tm at 2.21 Å and 1 Sr at 2.56 Å"}, "shortest_distances_of_other_pairs_Å": {"Tm–Np": 3.31}, "lowest_mixture_of_other_formulas": [{"formula": "SrNpO4", "space_group": "Pbcm", "share_of_atoms": 0.444, "formation_energy_eV_per_atom": -3.276, "structure_is_by_analogy": true}, {"formula": "Tm6NpO12", "space_group": "R-3", "share_of_atoms": 0.352, "formation_energy_eV_per_atom": -3.874, "structure_is_from": "Alexandria"}, {"formula": "Sr2NpO5", "space_group": "P2_1/c", "share_of_atoms": 0.148, "formation_energy_eV_per_atom": -3.284, "structure_is_by_analogy": true}, {"formula": "O2", "space_group": "C2/m", "share_of_atoms": 0.056, "formation_energy_eV_per_atom": -0.028, "structure_is_from": "the Materials Project"}], "energy_above_that_mixture_meV_per_atom": 93}, "notes_on_the_results": {"notes": ["Through its 6 O, Sr shares corners with 6 Tm and 6 Np. Through its 6 O, Tm shares edges with 3 Np, and corners with 6 Sr. Through its 6 O, Np shares edges with 3 Tm, and corners with 6 Sr.", "The formation energy is relative to fcc Sr (ferromagnetic in r²SCAN, unlike the real metal; the moments lower that metal by about 8 meV per Sr atom), hcp Tm (with weak ferromagnetic 5d moments in r²SCAN; another order or stacking of that metal may lie slightly lower), α-Np and O₂ molecules.", "Formation energies here have false steps from one lanthanide to the next. In our tests against measurement, and relative to La₂O₃, the sesquioxides in plain r²SCAN are bound too weakly by 0.4 eV for each Pr, 0.25 for Nd and 0.1 for Sm, and too strongly for Tb to Tm. The steps are smaller in alloys. The energy above the hull mostly cancels these steps. These calculations overstate the lanthanides' contraction. In our r²SCAN tests against measured cells, insulators' volumes were typically 2% too large with Pr or Nd and 1 to 2% too small with Dy to Tm, against 0.5% too large with Y, La or Lu. Tm's empty 4f level may really lie below the conduction band, and narrow the gap.", "No moments survive from a start with parallel spins.", "The band gap is indirect, from a point near k = (0.32, 0.32, 0.11) to Γ. The least direct gap lies at Γ. Here k is in the reciprocal axes of the conventional cell.", "The earlier builds can't add it with PAW files that hold 4f electrons in the core. The two runs' gaps are 1.23 eV with the coupling and 1.54 eV without it, and the gap that is given adds that change to the ground state's own."]}, "run_times": {"relaxation_and_ground_state": ["The learned potential PET-OMat, first guess at the structure, which DFT may not use (18 atoms): 7 s on 4 vCPUs (AMD EPYC).", "Our DFT code, r²SCAN single point, 2 runs (18 atoms): 35 s (196 k-points) and 42 s (48 k-points, spin-polarised) on 4 vCPUs (Intel Xeon).", "Our DFT code, r²SCAN single point (18 atoms, 48 k-points, spin-polarised): 33 s on 16 vCPUs (Intel Xeon).", "Our DFT code, r²SCAN relaxation (18 atoms, 48 k-points, 5 steps): 69 s on 4 vCPUs (Intel Xeon).", "Our DFT code, r²SCAN single point with band energies (18 atoms, 48 k-points, bands at 38 k-points): 10 s on 16 vCPUs (Intel Xeon).", "Our DFT code, r²SCAN single point with band energies, 2 runs (18 atoms, 48 k-points): 21 s (bands at 12 k-points) and 25 s (bands at 16 k-points) on 4 vCPUs (Intel Xeon).", "Our DFT code, r²SCAN single point with band energies (18 atoms, 32 k-points, bands at 8 k-points): 14 s on 4 vCPUs (Intel Xeon).", "Our DFT code, r²SCAN+SOC single point with band energies (18 atoms, 32 k-points, bands at 8 k-points, with a search for the band edges over many further k-points): 3.1 min on 4 vCPUs (Intel Xeon).", "Together these used 38 vCPU-minutes."]}}